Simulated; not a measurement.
{"material": "amorphous Mg₀.₅Sr₀.₅O₀.₆₁N₀.₂₆ on GaN", "family": "amorphous insulators on GaN and silicon carbide", "design": {"channel": "GaN", "host": "Mg", "guest": "Sr", "share": 0.5, "nitrogen": 0.3}, "what": "one periodic stack of amorphous Mg₀.₅Sr₀.₅O₀.₆₁N₀.₂₆ and GaN(0001), with two interfaces", "formula": "Ga120Mg34Sr34H18N140O47", "method": "Quenched from the melt with the learned potential PET-MAD, and partly relaxed in r²SCAN with the channel's inner planes held. The barriers use this stack's line-up, HSE06 edges for the channel, and dielectric-dependent PBE0 edges for the vibrating glass. The channel is two mirrored halves, whose backs are capped with hydrogen and face each other across a gap.", "check_against_measurements": {"summary": "Barriers for holes were compared with 18 photoemission values from three groups, mostly of simple oxides on GaN. A change of insulator within one group's values was 0.63 eV off, against 1.03 eV for predicting no change, but among the metal oxides alone it was hardly better than predicting no change. Barriers for electrons failed the same check (1.6 eV off, no better than no change), and oxynitrides, the interface's own dipole and the other properties are unchecked.", "properties": {"barrier for holes": {"bar": "missed, with an error in a change of 0.63 eV, where 0.5 was allowed and predicting no change gives 1.03", "least_change_taken_as_resolved": "0.65 eV"}}, "failed": {"barrier for electrons": "an error in a change of 1.63 eV, against a bar of 0.50 and 1.60 for predicting no change"}}, "caveats": ["By our own rule, a cell is partly crystallised if its cations' strongest Bragg peak is over half a perfect crystal's. Glassy ones have 0.15 to 0.4 of it, and some lie between.", "The hybrid's gaps of these glasses can miss those of real films by about 2 eV either way. Silica's is 9.9 eV against a measured 8.9 (Afanas'ev and Stesmans, 2000), and MgO's barriers on GaN are 2.3 eV for holes and 0.1 for electrons, against a measured 1.2 and 2.8 (Supardan and colleagues, 2019)."], "caution": "Some of these results are doubtful; see the notes after them.", "against_photoemission": "This very pair wasn't compared. In the check's MgO on GaN, the insulator's conduction edge over the channel's valence edge is 2.91 eV below one group's measured value, and the barrier for holes is 1.12 eV above one group's measured value. Nitrogen moves the valence edge, and this design may miss by another amount.", "quench_ps": 13.8, "partly_crystallised": false, "strongest_bragg_peak_of_the_cations": 0.192, "barriers_ev": {"electrons": null, "holes": null}, "r2scan_gap_at_one_k_point_ev": 0.1, "largest_force_left_ev_angstrom": 0.336, "structure_from_learned_potential": {"lattice_angstrom": [[9.567, 5.524, 0.0], [-9.567, 5.524, 0.0], [0.0, 0.0, 52.753]], "sites_fractional": [["Ga", 0.9979, 0.499, 0.5336], ["Ga", 0.1643, 0.8309, 0.5325], ["Ga", 0.9934, 0.997, 0.5345], ["Ga", 0.1628, 0.3318, 0.5242], ["Ga", 0.3395, 0.6655, 0.5335], ["Ga", 0.3398, 0.1701, 0.5369], ["Ga", 0.4995, 0.4932, 0.52], ["Ga", 0.662, 0.8355, 0.5306], ["Ga", 0.4937, 0.9972, 0.5313], ["Ga", 0.684, 0.3302, 0.5322], ["Ga", 0.8306, 0.6627, 0.5324], ["Ga", 0.8262, 0.1774, 0.5332], ["N", 0.1688, 0.6635, 0.5216], ["N", 0.3271, 0.0016, 0.5205], ["N", 0.1686, 0.1658, 0.5216], ["N", 0.3325, 0.4979, 0.5182], ["N", 0.4948, 0.8311, 0.5191], ["N", 0.5074, 0.3289, 0.521], ["N", 0.6649, 0.6664, 0.5192], ["N", 0.8316, 0.0066, 0.521], ["N", 0.6584, 0.1587, 0.518], ["N", 0.8361, 0.502, 0.5193], ["N", 0.9962, 0.8321, 0.5207], ["N", 0.9978, 0.3343, 0.5191], ["Ga", 0.1663, 0.6661, 0.4835], ["Ga", 0.3323, 0.9996, 0.4833], ["Ga", 0.167, 0.1633, 0.4828], ["Ga", 0.3314, 0.5019, 0.4802], ["Ga", 0.4992, 0.8337, 0.4824], ["Ga", 0.5008, 0.3267, 0.4819], ["Ga", 0.6713, 0.6712, 0.4813], ["Ga", 0.8341, 0.0024, 0.4833], ["Ga", 0.6657, 0.1649, 0.4819], ["Ga", 0.8338, 0.5004, 0.4825], ["Ga", 0.0002, 0.8334, 0.4832], ["Ga", 0.9966, 0.3333, 0.4816], ["N", 0.0, 0.5, 0.4705], ["N", 0.1667, 0.8333, 0.4705], ["N", 0.0, 0.0, 0.4705], ["N", 0.1667, 0.3333, 0.4705], ["N", 0.3333, 0.6667, 0.4705], ["N", 0.3333, 0.1667, 0.4705], ["N", 0.5, 0.5, 0.4705], ["N", 0.6667, 0.8333, 0.4705], ["N", 0.5, 0.0, 0.4705], ["N", 0.6667, 0.3333, 0.4705], ["N", 0.8333, 0.6667, 0.4705], ["N", 0.8333, 0.1667, 0.4705], ["Ga", 0.0, 0.5, 0.4334], ["Ga", 0.1667, 0.8333, 0.4334], ["Ga", 0.0, 0.0, 0.4334], ["Ga", 0.1667, 0.3333, 0.4334], ["Ga", 0.3333, 0.6667, 0.4334], ["Ga", 0.3333, 0.1667, 0.4334], ["Ga", 0.5, 0.5, 0.4334], ["Ga", 0.6667, 0.8333, 0.4334], ["Ga", 0.5, 0.0, 0.4334], ["Ga", 0.6667, 0.3333, 0.4334], ["Ga", 0.8333, 0.6667, 0.4334], ["Ga", 0.8333, 0.1667, 0.4334], ["N", 0.1667, 0.6667, 0.4213], ["N", 0.3333, 1.0, 0.4213], ["N", 0.1667, 0.1667, 0.4213], ["N", 0.3333, 0.5, 0.4213], ["N", 0.5, 0.8333, 0.4213], ["N", 0.5, 0.3333, 0.4213], ["N", 0.6667, 0.6667, 0.4213], ["N", 0.8333, 1.0, 0.4213], ["N", 0.6667, 0.1667, 0.4213], ["N", 0.8333, 0.5, 0.4213], ["N", 0.0, 0.8333, 0.4213], ["N", 1.0, 0.3333, 0.4213], ["Ga", 0.1667, 0.6667, 0.3842], ["Ga", 0.3333, 1.0, 0.3842], ["Ga", 0.1667, 0.1667, 0.3842], ["Ga", 0.3333, 0.5, 0.3842], ["Ga", 0.5, 0.8333, 0.3842], ["Ga", 0.5, 0.3333, 0.3842], ["Ga", 0.6667, 0.6667, 0.3842], ["Ga", 0.8333, 1.0, 0.3842], ["Ga", 0.6667, 0.1667, 0.3842], ["Ga", 0.8333, 0.5, 0.3842], ["Ga", 0.0, 0.8333, 0.3842], ["Ga", 1.0, 0.3333, 0.3842], ["N", 0.0, 0.5, 0.372], ["N", 0.1667, 0.8333, 0.372], ["N", 0.0, 0.0, 0.372], ["N", 0.1667, 0.3333, 0.372], ["N", 0.3333, 0.6667, 0.372], ["N", 0.3333, 0.1667, 0.372], ["N", 0.5, 0.5, 0.372], ["N", 0.6667, 0.8333, 0.372], ["N", 0.5, 0.0, 0.372], ["N", 0.6667, 0.3333, 0.372], ["N", 0.8333, 0.6667, 0.372], ["N", 0.8333, 0.1667, 0.372], ["Ga", 0.0, 0.5, 0.3349], ["Ga", 0.1667, 0.8333, 0.3349], ["Ga", 0.0, 0.0, 0.3349], ["Ga", 0.1667, 0.3333, 0.3349], ["Ga", 0.3333, 0.6667, 0.3349], ["Ga", 0.3333, 0.1667, 0.3349], ["Ga", 0.5, 0.5, 0.3349], ["Ga", 0.6667, 0.8333, 0.3349], ["Ga", 0.5, 0.0, 0.3349], ["Ga", 0.6667, 0.3333, 0.3349], ["Ga", 0.8333, 0.6667, 0.3349], ["Ga", 0.8333, 0.1667, 0.3349], ["N", 0.1667, 0.6667, 0.3228], ["N", 0.3333, 1.0, 0.3228], ["N", 0.1667, 0.1667, 0.3228], ["N", 0.3333, 0.5, 0.3228], ["N", 0.5, 0.8333, 0.3228], ["N", 0.5, 0.3333, 0.3228], ["N", 0.6667, 0.6667, 0.3228], ["N", 0.8333, 1.0, 0.3228], ["N", 0.6667, 0.1667, 0.3228], ["N", 0.8333, 0.5, 0.3228], ["N", 0.0, 0.8333, 0.3228], ["N", 1.0, 0.3333, 0.3228], ["H", 0.3333, 1.0, 0.3035], ["H", 0.1667, 0.1667, 0.3035], ["H", 0.3333, 0.5, 0.3035], ["H", 0.5, 0.8333, 0.3035], ["H", 0.6667, 0.6667, 0.3035], ["H", 0.6667, 0.1667, 0.3035], ["H", 0.8333, 0.5, 0.3035], ["H", 0.0, 0.8333, 0.3035], ["H", 1.0, 0.3333, 0.3035], ["Ga", 0.9971, 0.5141, 0.9953], ["Ga", 0.1726, 0.8327, 0.008], ["Ga", 0.9818, 0.9836, 0.0003], ["Ga", 0.1592, 0.3295, 0.0055], ["Ga", 0.3378, 0.6643, 0.0003], ["Ga", 0.3248, 0.1623, 0.9983], ["Ga", 0.5047, 0.4959, 0.0006], ["Ga", 0.6879, 0.8341, 0.0014], ["Ga", 0.5013, 0.0035, 0.0004], ["Ga", 0.6648, 0.3348, 0.9971], ["Ga", 0.8327, 0.6863, 0.003], ["Ga", 0.8271, 0.1594, 0.9938], ["N", 0.1703, 0.6637, 0.0122], ["N", 0.3353, 0.0028, 0.0131], ["N", 0.1547, 0.1588, 0.0116], ["N", 0.332, 0.4939, 0.012], ["N", 0.5087, 0.834, 0.0107], ["N", 0.4945, 0.3244, 0.0117], ["N", 0.6578, 0.6602, 0.0156], ["N", 0.8348, 0.0117, 0.0139], ["N", 0.6702, 0.1712, 0.0108], ["N", 0.8306, 0.5086, 0.0102], ["N", 0.0105, 0.8363, 0.0151], ["N", 0.9942, 0.3394, 0.0082], ["Ga", 0.1663, 0.6634, 0.0498], ["Ga", 0.3359, 0.0028, 0.0502], ["Ga", 0.1653, 0.1639, 0.0493], ["Ga", 0.3351, 0.5003, 0.0496], ["Ga", 0.5025, 0.8342, 0.0485], ["Ga", 0.5004, 0.3321, 0.0485], ["Ga", 0.6651, 0.666, 0.051], ["Ga", 0.8334, 0.0026, 0.0496], ["Ga", 0.6686, 0.1682, 0.0479], ["Ga", 0.8321, 0.5003, 0.048], ["Ga", 0.9999, 0.8339, 0.0513], ["Ga", 0.9955, 0.3329, 0.048], ["N", 0.0, 0.5, 0.0614], ["N", 0.1667, 0.8333, 0.0614], ["N", 0.0, 0.0, 0.0614], ["N", 0.1667, 0.3333, 0.0614], ["N", 0.3333, 0.6667, 0.0614], ["N", 0.3333, 0.1667, 0.0614], ["N", 0.5, 0.5, 0.0614], ["N", 0.6667, 0.8333, 0.0614], ["N", 0.5, 0.0, 0.0614], ["N", 0.6667, 0.3333, 0.0614], ["N", 0.8333, 0.6667, 0.0614], ["N", 0.8333, 0.1667, 0.0614], ["Ga", 0.0, 0.5, 0.0985], ["Ga", 0.1667, 0.8333, 0.0985], ["Ga", 0.0, 0.0, 0.0985], ["Ga", 0.1667, 0.3333, 0.0985], ["Ga", 0.3333, 0.6667, 0.0985], ["Ga", 0.3333, 0.1667, 0.0985], ["Ga", 0.5, 0.5, 0.0985], ["Ga", 0.6667, 0.8333, 0.0985], ["Ga", 0.5, 0.0, 0.0985], ["Ga", 0.6667, 0.3333, 0.0985], ["Ga", 0.8333, 0.6667, 0.0985], ["Ga", 0.8333, 0.1667, 0.0985], ["N", 0.1667, 0.6667, 0.1106], ["N", 0.3333, 1.0, 0.1106], ["N", 0.1667, 0.1667, 0.1106], ["N", 0.3333, 0.5, 0.1106], ["N", 0.5, 0.8333, 0.1106], ["N", 0.5, 0.3333, 0.1106], ["N", 0.6667, 0.6667, 0.1106], ["N", 0.8333, 1.0, 0.1106], ["N", 0.6667, 0.1667, 0.1106], ["N", 0.8333, 0.5, 0.1106], ["N", 0.0, 0.8333, 0.1106], ["N", 1.0, 0.3333, 0.1106], ["Ga", 0.1667, 0.6667, 0.1477], ["Ga", 0.3333, 1.0, 0.1477], ["Ga", 0.1667, 0.1667, 0.1477], ["Ga", 0.3333, 0.5, 0.1477], ["Ga", 0.5, 0.8333, 0.1477], ["Ga", 0.5, 0.3333, 0.1477], ["Ga", 0.6667, 0.6667, 0.1477], ["Ga", 0.8333, 1.0, 0.1477], ["Ga", 0.6667, 0.1667, 0.1477], ["Ga", 0.8333, 0.5, 0.1477], ["Ga", 0.0, 0.8333, 0.1477], ["Ga", 1.0, 0.3333, 0.1477], ["N", 0.0, 0.5, 0.1598], ["N", 0.1667, 0.8333, 0.1598], ["N", 0.0, 0.0, 0.1598], ["N", 0.1667, 0.3333, 0.1598], ["N", 0.3333, 0.6667, 0.1598], ["N", 0.3333, 0.1667, 0.1598], ["N", 0.5, 0.5, 0.1598], ["N", 0.6667, 0.8333, 0.1598], ["N", 0.5, 0.0, 0.1598], ["N", 0.6667, 0.3333, 0.1598], ["N", 0.8333, 0.6667, 0.1598], ["N", 0.8333, 0.1667, 0.1598], ["Ga", 0.0, 0.5, 0.1969], ["Ga", 0.1667, 0.8333, 0.1969], ["Ga", 0.0, 0.0, 0.1969], ["Ga", 0.1667, 0.3333, 0.1969], ["Ga", 0.3333, 0.6667, 0.1969], ["Ga", 0.3333, 0.1667, 0.1969], ["Ga", 0.5, 0.5, 0.1969], ["Ga", 0.6667, 0.8333, 0.1969], ["Ga", 0.5, 0.0, 0.1969], ["Ga", 0.6667, 0.3333, 0.1969], ["Ga", 0.8333, 0.6667, 0.1969], ["Ga", 0.8333, 0.1667, 0.1969], ["N", 0.1667, 0.6667, 0.2091], ["N", 0.3333, 1.0, 0.2091], ["N", 0.1667, 0.1667, 0.2091], ["N", 0.3333, 0.5, 0.2091], ["N", 0.5, 0.8333, 0.2091], ["N", 0.5, 0.3333, 0.2091], ["N", 0.6667, 0.6667, 0.2091], ["N", 0.8333, 1.0, 0.2091], ["N", 0.6667, 0.1667, 0.2091], ["N", 0.8333, 0.5, 0.2091], ["N", 0.0, 0.8333, 0.2091], ["N", 1.0, 0.3333, 0.2091], ["H", 0.3333, 1.0, 0.2284], ["H", 0.1667, 0.1667, 0.2284], ["H", 0.3333, 0.5, 0.2284], ["H", 0.5, 0.8333, 0.2284], ["H", 0.6667, 0.6667, 0.2284], ["H", 0.6667, 0.1667, 0.2284], ["H", 0.8333, 0.5, 0.2284], ["H", 0.0, 0.8333, 0.2284], ["H", 1.0, 0.3333, 0.2284], ["N", 0.1831, 0.8952, 0.6681], ["N", 0.308, 0.3335, 0.771], ["O", 0.2129, 0.9266, 0.8521], ["O", 0.007, 0.5754, 0.9626], ["Mg", 0.2807, 0.7997, 0.8608], ["Mg", 0.7746, 0.8188, 0.8509], ["Mg", 0.6227, 0.1475, 0.948], ["O", 0.9821, 0.7762, 0.616], ["Sr", 0.834, 0.7536, 0.7954], ["Sr", 0.1529, 0.6006, 0.5861], ["Mg", 0.9183, 0.1331, 0.687], ["Sr", 0.381, 0.8963, 0.6906], ["Mg", 0.5531, 0.2631, 0.7062], ["Mg", 0.1212, 0.1664, 0.7846], ["Mg", 0.1121, 0.7503, 0.6385], ["N", 0.7601, 0.9271, 0.8187], ["Sr", 0.9137, 0.9473, 0.6332], ["Mg", 0.9816, 0.0533, 0.8256], ["N", 0.3144, 0.8996, 0.792], ["Sr", 0.5025, 0.8558, 0.595], ["Mg", 0.4473, 0.9921, 0.7594], ["O", 0.9647, 0.2063, 0.653], ["N", 0.7436, 0.0133, 0.6118], ["Mg", 0.2081, 0.7055, 0.8065], ["Mg", 0.2527, 0.4461, 0.7952], ["Sr", 0.8805, 0.9359, 0.7409], ["Sr", 0.7938, 0.1215, 0.8554], ["N", 0.5537, 0.2083, 0.746], ["O", 0.5479, 0.5118, 0.9671], ["O", 0.283, 0.142, 0.9652], ["Sr", 0.9603, 0.7883, 0.6915], ["Sr", 0.103, 0.4525, 0.8639], ["O", 0.3068, 0.4058, 0.8712], ["Mg", 0.9864, 0.8216, 0.5799], ["O", 0.2853, 0.6805, 0.8886], ["O", 0.1909, 0.3175, 0.6021], ["Sr", 0.8005, 0.6015, 0.9475], ["O", 0.4726, 0.9897, 0.9662], ["O", 0.965, 0.9632, 0.8587], ["O", 0.6674, 0.331, 0.9622], ["Sr", 0.4608, 0.3145, 0.9368], ["Mg", 0.5091, 0.8471, 0.9564], ["Sr", 0.7621, 0.36, 0.9012], ["O", 0.8382, 0.3529, 0.8596], ["Mg", 0.7042, 0.7191, 0.9051], ["Mg", 0.4718, 0.3898, 0.7989], ["O", 0.0202, 0.0577, 0.7063], ["Mg", 0.7675, 0.0456, 0.7878], ["O", 0.0642, 0.9815, 0.801], ["Sr", 0.3636, 0.1265, 0.8759], ["O", 0.7758, 0.2561, 0.7976], ["O", 0.8353, 0.6794, 0.8391], ["N", 0.9087, 0.8401, 0.9205], ["Mg", 0.2062, 0.316, 0.9034], ["O", 0.613, 0.9645, 0.7641], ["N", 0.9335, 0.4268, 0.5681], ["Sr", 0.9151, 0.4155, 0.6704], ["O", 0.8319, 0.0656, 0.8967], ["Sr", 0.6681, 0.0867, 0.6492], ["Sr", 0.5089, 0.7575, 0.831], ["Mg", 0.3975, 0.2603, 0.7476], ["Mg", 0.9778, 0.3139, 0.7911], ["N", 0.5989, 0.7144, 0.8714], ["Sr", 0.2385, 0.1392, 0.685], ["O", 0.7932, 0.8033, 0.6682], ["Sr", 0.5632, 0.5835, 0.5753], ["Sr", 0.8688, 0.4869, 0.8249], ["O", 0.6679, 0.5143, 0.9061], ["O", 0.4029, 0.9966, 0.6159], ["O", 0.6777, 0.4857, 0.7866], ["Sr", 0.9257, 0.2691, 0.6069], ["O", 0.1824, 0.1304, 0.9051], ["Sr", 0.1762, 0.5684, 0.9321], ["Mg", 0.2387, 0.0082, 0.8157], ["O", 0.8119, 0.6528, 0.5674], ["N", 0.9888, 0.0007, 0.5704], ["Mg", 0.7979, 0.905, 0.9451], ["O", 0.5671, 0.4377, 0.609], ["O", 0.345, 0.8367, 0.7336], ["N", 0.3435, 0.186, 0.5733], ["O", 0.6463, 0.7399, 0.7246], ["N", 0.0918, 0.2736, 0.8193], ["Mg", 0.1568, 0.179, 0.5764], ["Sr", 0.5651, 0.9247, 0.8972], ["Mg", 0.3136, 0.9896, 0.5816], ["O", 0.3443, 0.4722, 0.9225], ["Sr", 0.5274, 0.0874, 0.8186], ["O", 0.4167, 0.5152, 0.8173], ["Sr", 0.134, 0.3041, 0.7322], ["Sr", 0.1292, 0.7366, 0.7544], ["Sr", 0.5911, 0.2135, 0.592], ["N", 0.7994, 0.1071, 0.9589], ["Sr", 0.7552, 0.1594, 0.732], ["Mg", 0.903, 0.1877, 0.9257], ["O", 0.4035, 0.3119, 0.7127], ["N", 0.4081, 0.2304, 0.8283], ["Sr", 0.1954, 0.3979, 0.6433], ["Sr", 0.5846, 0.494, 0.8605], ["Sr", 0.4732, 0.7342, 0.7512], ["N", 0.0919, 0.5547, 0.634], ["Mg", 0.4081, 0.5933, 0.8906], ["N", 0.9496, 0.1592, 0.7651], ["Mg", 0.6809, 0.8269, 0.6917], ["Mg", 0.469, 0.5978, 0.947], ["Sr", 0.1567, 0.9616, 0.9363], ["O", 0.4871, 0.9405, 0.8535], ["O", 0.7427, 0.3166, 0.6328], ["Sr", 0.6885, 0.5487, 0.7321], ["Sr", 0.5846, 0.3861, 0.6538], ["O", 0.3602, 0.6384, 0.5674], ["O", 0.1378, 0.5361, 0.7846], ["O", 0.6499, 0.8196, 0.5651], ["O", 0.4847, 0.1356, 0.6762], ["O", 0.1563, 0.8183, 0.5682], ["Mg", 0.805, 0.9751, 0.5791], ["N", 0.8381, 0.8289, 0.9786], ["O", 0.9607, 0.3035, 0.7061], ["Sr", 0.8332, 0.5349, 0.6051], ["O", 0.3526, 0.6618, 0.9659], ["N", 0.5981, 0.7825, 0.9315], ["O", 0.0456, 0.3538, 0.9093], ["Mg", 0.3647, 0.2984, 0.6075], ["O", 0.4847, 0.0051, 0.5658], ["O", 0.921, 0.7414, 0.7443], ["N", 0.546, 0.1487, 0.9111], ["O", 0.331, 0.2324, 0.6431], ["O", 0.7056, 0.0116, 0.6929], ["O", 0.1247, 0.6476, 0.839], ["Mg", 0.6755, 0.3189, 0.7753], ["Mg", 0.0173, 0.8176, 0.8535], ["Mg", 0.2823, 0.3252, 0.8372], ["O", 0.7249, 0.4398, 0.6952], ["Mg", 0.3397, 0.0531, 0.6449], ["Mg", 0.975, 0.0013, 0.895], ["N", 0.8039, 0.3005, 0.5622]]}, "structure_after_r2scan": {"lattice_angstrom": [[9.567, 5.524, 0.0], [-9.567, 5.524, 0.0], [0.0, 0.0, 52.753]], "sites_fractional": [["Ga", 0.0015, 0.4987, 0.5337], ["Ga", 0.1675, 0.8335, 0.5326], ["Ga", 0.0011, 0.0057, 0.5345], ["Ga", 0.162, 0.3332, 0.5329], ["Ga", 0.3425, 0.6677, 0.5332], ["Ga", 0.338, 0.1729, 0.5367], ["Ga", 0.4976, 0.4945, 0.5208], ["Ga", 0.6663, 0.8398, 0.5309], ["Ga", 0.4975, 0.0019, 0.5315], ["Ga", 0.6843, 0.3328, 0.5327], ["Ga", 0.834, 0.6652, 0.532], ["Ga", 0.8319, 0.1817, 0.5328], ["N", 0.1711, 0.6661, 0.5215], ["N", 0.3303, 0.0035, 0.5205], ["N", 0.1715, 0.1678, 0.5205], ["N", 0.3318, 0.4987, 0.5185], ["N", 0.4988, 0.8355, 0.5192], ["N", 0.5087, 0.3316, 0.5207], ["N", 0.666, 0.6679, 0.5195], ["N", 0.8349, 0.0084, 0.5207], ["N", 0.6625, 0.1631, 0.5181], ["N", 0.8387, 0.5033, 0.5194], ["N", 0.9992, 0.8347, 0.5206], ["N", 0.0006, 0.3364, 0.5187], ["Ga", 0.1665, 0.6662, 0.4838], ["Ga", 0.3323, 0.0005, 0.4836], ["Ga", 0.1674, 0.1665, 0.4838], ["Ga", 0.3287, 0.4998, 0.4816], ["Ga", 0.4994, 0.8339, 0.4827], ["Ga", 0.5006, 0.3273, 0.4824], ["Ga", 0.6705, 0.6706, 0.4818], ["Ga", 0.8352, 0.0032, 0.4835], ["Ga", 0.6665, 0.1654, 0.4822], ["Ga", 0.8344, 0.5001, 0.4829], ["Ga", 0.0011, 0.8349, 0.4835], ["Ga", 0.9994, 0.3333, 0.4826], ["N", 0.0, 0.5, 0.4705], ["N", 0.1667, 0.8333, 0.4705], ["N", 0.0, 0.0, 0.4705], ["N", 0.1667, 0.3333, 0.4705], ["N", 0.3333, 0.6667, 0.4705], ["N", 0.3333, 0.1667, 0.4705], ["N", 0.5, 0.5, 0.4705], ["N", 0.6667, 0.8333, 0.4705], ["N", 0.5, 0.0, 0.4705], ["N", 0.6667, 0.3333, 0.4705], ["N", 0.8333, 0.6667, 0.4705], ["N", 0.8333, 0.1667, 0.4705], ["Ga", 0.0, 0.5, 0.4334], ["Ga", 0.1667, 0.8333, 0.4334], ["Ga", 0.0, 0.0, 0.4334], ["Ga", 0.1667, 0.3333, 0.4334], ["Ga", 0.3333, 0.6667, 0.4334], ["Ga", 0.3333, 0.1667, 0.4334], ["Ga", 0.5, 0.5, 0.4334], ["Ga", 0.6667, 0.8333, 0.4334], ["Ga", 0.5, 0.0, 0.4334], ["Ga", 0.6667, 0.3333, 0.4334], ["Ga", 0.8333, 0.6667, 0.4334], ["Ga", 0.8333, 0.1667, 0.4334], ["N", 0.1667, 0.6667, 0.4213], ["N", 0.3333, 1.0, 0.4213], ["N", 0.1667, 0.1667, 0.4213], ["N", 0.3333, 0.5, 0.4213], ["N", 0.5, 0.8333, 0.4213], ["N", 0.5, 0.3333, 0.4213], ["N", 0.6667, 0.6667, 0.4213], ["N", 0.8333, 1.0, 0.4213], ["N", 0.6667, 0.1667, 0.4213], ["N", 0.8333, 0.5, 0.4213], ["N", 0.0, 0.8333, 0.4213], ["N", 1.0, 0.3333, 0.4213], ["Ga", 0.1667, 0.6667, 0.3842], ["Ga", 0.3333, 1.0, 0.3842], ["Ga", 0.1667, 0.1667, 0.3842], ["Ga", 0.3333, 0.5, 0.3842], ["Ga", 0.5, 0.8333, 0.3842], ["Ga", 0.5, 0.3333, 0.3842], ["Ga", 0.6667, 0.6667, 0.3842], ["Ga", 0.8333, 1.0, 0.3842], ["Ga", 0.6667, 0.1667, 0.3842], ["Ga", 0.8333, 0.5, 0.3842], ["Ga", 0.0, 0.8333, 0.3842], ["Ga", 1.0, 0.3333, 0.3842], ["N", 0.0, 0.5, 0.372], ["N", 0.1667, 0.8333, 0.372], ["N", 0.0, 0.0, 0.372], ["N", 0.1667, 0.3333, 0.372], ["N", 0.3333, 0.6667, 0.372], ["N", 0.3333, 0.1667, 0.372], ["N", 0.5, 0.5, 0.372], ["N", 0.6667, 0.8333, 0.372], ["N", 0.5, 0.0, 0.372], ["N", 0.6667, 0.3333, 0.372], ["N", 0.8333, 0.6667, 0.372], ["N", 0.8333, 0.1667, 0.372], ["Ga", 0.0, 0.5, 0.3349], ["Ga", 0.1667, 0.8333, 0.3349], ["Ga", 0.0, 0.0, 0.3349], ["Ga", 0.1667, 0.3333, 0.3349], ["Ga", 0.3333, 0.6667, 0.3349], ["Ga", 0.3333, 0.1667, 0.3349], ["Ga", 0.5, 0.5, 0.3349], ["Ga", 0.6667, 0.8333, 0.3349], ["Ga", 0.5, 0.0, 0.3349], ["Ga", 0.6667, 0.3333, 0.3349], ["Ga", 0.8333, 0.6667, 0.3349], ["Ga", 0.8333, 0.1667, 0.3349], ["N", 0.1667, 0.6667, 0.3228], ["N", 0.3333, 1.0, 0.3228], ["N", 0.1667, 0.1667, 0.3228], ["N", 0.3333, 0.5, 0.3228], ["N", 0.5, 0.8333, 0.3228], ["N", 0.5, 0.3333, 0.3228], ["N", 0.6667, 0.6667, 0.3228], ["N", 0.8333, 1.0, 0.3228], ["N", 0.6667, 0.1667, 0.3228], ["N", 0.8333, 0.5, 0.3228], ["N", 0.0, 0.8333, 0.3228], ["N", 1.0, 0.3333, 0.3228], ["H", 0.3333, 1.0, 0.3035], ["H", 0.1667, 0.1667, 0.3035], ["H", 0.3333, 0.5, 0.3035], ["H", 0.5, 0.8333, 0.3035], ["H", 0.6667, 0.6667, 0.3035], ["H", 0.6667, 0.1667, 0.3035], ["H", 0.8333, 0.5, 0.3035], ["H", 0.0, 0.8333, 0.3035], ["H", 1.0, 0.3333, 0.3035], ["Ga", 0.9964, 0.5132, 0.9952], ["Ga", 0.1721, 0.832, 0.0074], ["Ga", 0.9812, 0.9828, 1.0], ["Ga", 0.1592, 0.3286, 0.0053], ["Ga", 0.3361, 0.6628, 0.9998], ["Ga", 0.3244, 0.1619, 0.9982], ["Ga", 0.5044, 0.4953, 0.0], ["Ga", 0.6877, 0.8331, 0.0005], ["Ga", 0.5003, 0.0017, 1.0], ["Ga", 0.6639, 0.3325, 0.9969], ["Ga", 0.8336, 0.6857, 0.0022], ["Ga", 0.8252, 0.1563, 0.9928], ["N", 0.1695, 0.663, 0.0122], ["N", 0.3351, 0.0022, 0.013], ["N", 0.1543, 0.1581, 0.0116], ["N", 0.3323, 0.4936, 0.0118], ["N", 0.5077, 0.8323, 0.0104], ["N", 0.4946, 0.3245, 0.0116], ["N", 0.6588, 0.6602, 0.015], ["N", 0.8339, 0.0096, 0.0135], ["N", 0.6696, 0.1692, 0.0105], ["N", 0.8295, 0.5075, 0.0101], ["N", 0.0098, 0.8356, 0.0149], ["N", 0.9934, 0.3377, 0.008], ["Ga", 0.1664, 0.6635, 0.0496], ["Ga", 0.3358, 0.0027, 0.0499], ["Ga", 0.1651, 0.1638, 0.0491], ["Ga", 0.3352, 0.5002, 0.0494], ["Ga", 0.5026, 0.834, 0.0482], ["Ga", 0.5004, 0.3322, 0.0483], ["Ga", 0.6651, 0.666, 0.0505], ["Ga", 0.833, 0.0024, 0.0493], ["Ga", 0.6685, 0.1679, 0.0476], ["Ga", 0.8318, 0.5003, 0.0477], ["Ga", 0.9999, 0.8338, 0.0511], ["Ga", 0.9952, 0.3328, 0.0477], ["N", 0.0, 0.5, 0.0614], ["N", 0.1667, 0.8333, 0.0614], ["N", 0.0, 0.0, 0.0614], ["N", 0.1667, 0.3333, 0.0614], ["N", 0.3333, 0.6667, 0.0614], ["N", 0.3333, 0.1667, 0.0614], ["N", 0.5, 0.5, 0.0614], ["N", 0.6667, 0.8333, 0.0614], ["N", 0.5, 0.0, 0.0614], ["N", 0.6667, 0.3333, 0.0614], ["N", 0.8333, 0.6667, 0.0614], ["N", 0.8333, 0.1667, 0.0614], ["Ga", 0.0, 0.5, 0.0985], ["Ga", 0.1667, 0.8333, 0.0985], ["Ga", 0.0, 0.0, 0.0985], ["Ga", 0.1667, 0.3333, 0.0985], ["Ga", 0.3333, 0.6667, 0.0985], ["Ga", 0.3333, 0.1667, 0.0985], ["Ga", 0.5, 0.5, 0.0985], ["Ga", 0.6667, 0.8333, 0.0985], ["Ga", 0.5, 0.0, 0.0985], ["Ga", 0.6667, 0.3333, 0.0985], ["Ga", 0.8333, 0.6667, 0.0985], ["Ga", 0.8333, 0.1667, 0.0985], ["N", 0.1667, 0.6667, 0.1106], ["N", 0.3333, 1.0, 0.1106], ["N", 0.1667, 0.1667, 0.1106], ["N", 0.3333, 0.5, 0.1106], ["N", 0.5, 0.8333, 0.1106], ["N", 0.5, 0.3333, 0.1106], ["N", 0.6667, 0.6667, 0.1106], ["N", 0.8333, 1.0, 0.1106], ["N", 0.6667, 0.1667, 0.1106], ["N", 0.8333, 0.5, 0.1106], ["N", 0.0, 0.8333, 0.1106], ["N", 1.0, 0.3333, 0.1106], ["Ga", 0.1667, 0.6667, 0.1477], ["Ga", 0.3333, 1.0, 0.1477], ["Ga", 0.1667, 0.1667, 0.1477], ["Ga", 0.3333, 0.5, 0.1477], ["Ga", 0.5, 0.8333, 0.1477], ["Ga", 0.5, 0.3333, 0.1477], ["Ga", 0.6667, 0.6667, 0.1477], ["Ga", 0.8333, 1.0, 0.1477], ["Ga", 0.6667, 0.1667, 0.1477], ["Ga", 0.8333, 0.5, 0.1477], ["Ga", 0.0, 0.8333, 0.1477], ["Ga", 1.0, 0.3333, 0.1477], ["N", 0.0, 0.5, 0.1598], ["N", 0.1667, 0.8333, 0.1598], ["N", 0.0, 0.0, 0.1598], ["N", 0.1667, 0.3333, 0.1598], ["N", 0.3333, 0.6667, 0.1598], ["N", 0.3333, 0.1667, 0.1598], ["N", 0.5, 0.5, 0.1598], ["N", 0.6667, 0.8333, 0.1598], ["N", 0.5, 0.0, 0.1598], ["N", 0.6667, 0.3333, 0.1598], ["N", 0.8333, 0.6667, 0.1598], ["N", 0.8333, 0.1667, 0.1598], ["Ga", 0.0, 0.5, 0.1969], ["Ga", 0.1667, 0.8333, 0.1969], ["Ga", 0.0, 0.0, 0.1969], ["Ga", 0.1667, 0.3333, 0.1969], ["Ga", 0.3333, 0.6667, 0.1969], ["Ga", 0.3333, 0.1667, 0.1969], ["Ga", 0.5, 0.5, 0.1969], ["Ga", 0.6667, 0.8333, 0.1969], ["Ga", 0.5, 0.0, 0.1969], ["Ga", 0.6667, 0.3333, 0.1969], ["Ga", 0.8333, 0.6667, 0.1969], ["Ga", 0.8333, 0.1667, 0.1969], ["N", 0.1667, 0.6667, 0.2091], ["N", 0.3333, 1.0, 0.2091], ["N", 0.1667, 0.1667, 0.2091], ["N", 0.3333, 0.5, 0.2091], ["N", 0.5, 0.8333, 0.2091], ["N", 0.5, 0.3333, 0.2091], ["N", 0.6667, 0.6667, 0.2091], ["N", 0.8333, 1.0, 0.2091], ["N", 0.6667, 0.1667, 0.2091], ["N", 0.8333, 0.5, 0.2091], ["N", 0.0, 0.8333, 0.2091], ["N", 1.0, 0.3333, 0.2091], ["H", 0.3333, 1.0, 0.2284], ["H", 0.1667, 0.1667, 0.2284], ["H", 0.3333, 0.5, 0.2284], ["H", 0.5, 0.8333, 0.2284], ["H", 0.6667, 0.6667, 0.2284], ["H", 0.6667, 0.1667, 0.2284], ["H", 0.8333, 0.5, 0.2284], ["H", 0.0, 0.8333, 0.2284], ["H", 1.0, 0.3333, 0.2284], ["N", 0.1576, 0.8996, 0.6656], ["N", 0.2815, 0.3136, 0.77], ["O", 0.2051, 0.925, 0.8525], ["O", 0.0055, 0.5774, 0.9627], ["Mg", 0.2704, 0.7964, 0.8614], ["Mg", 0.7612, 0.797, 0.8492], ["Mg", 0.6196, 0.1436, 0.9474], ["O", 0.9764, 0.772, 0.615], ["Sr", 0.7925, 0.7232, 0.7921], ["Sr", 0.1644, 0.5578, 0.5885], ["Mg", 0.9098, 0.1171, 0.6852], ["Sr", 0.3281, 0.8648, 0.6901], ["Mg", 0.5165, 0.2351, 0.7048], ["Mg", 0.0946, 0.1439, 0.7822], ["Mg", 0.1051, 0.7509, 0.6378], ["N", 0.7451, 0.9057, 0.816], ["Sr", 0.8958, 0.9158, 0.6365], ["Mg", 0.9658, 0.0174, 0.8224], ["N", 0.3138, 0.8937, 0.7939], ["Sr", 0.5051, 0.8622, 0.5948], ["Mg", 0.4384, 0.9791, 0.7599], ["O", 0.0184, 0.1834, 0.6543], ["N", 0.7486, 0.0111, 0.6145], ["Mg", 0.1912, 0.6934, 0.807], ["Mg", 0.2221, 0.4213, 0.7955], ["Sr", 0.8145, 0.9156, 0.7376], ["Sr", 0.824, 0.1247, 0.8515], ["N", 0.5267, 0.1864, 0.745], ["O", 0.5433, 0.5098, 0.9663], ["O", 0.28, 0.1418, 0.9652], ["Sr", 0.9495, 0.792, 0.6946], ["Sr", 0.0911, 0.4562, 0.864], ["O", 0.2838, 0.3934, 0.8705], ["Mg", 0.9927, 0.8293, 0.5796], ["O", 0.2684, 0.6658, 0.8873], ["O", 0.2122, 0.3483, 0.6038], ["Sr", 0.7939, 0.5923, 0.9468], ["O", 0.4702, 0.9873, 0.9659], ["O", 0.9532, 0.9378, 0.8562], ["O", 0.6636, 0.3264, 0.9621], ["Sr", 0.4569, 0.3081, 0.9364], ["Mg", 0.4996, 0.8422, 0.955], ["Sr", 0.7554, 0.3505, 0.8989], ["O", 0.8248, 0.3382, 0.8567], ["Mg", 0.6906, 0.7034, 0.904], ["Mg", 0.4449, 0.3717, 0.7982], ["O", 0.9951, 0.0303, 0.7063], ["Mg", 0.7401, 0.0259, 0.7857], ["O", 0.0581, 0.9562, 0.7971], ["Sr", 0.3444, 0.1182, 0.8777], ["O", 0.7473, 0.229, 0.7964], ["O", 0.8162, 0.6581, 0.8358], ["N", 0.893, 0.824, 0.9188], ["Mg", 0.1894, 0.3081, 0.9031], ["O", 0.599, 0.939, 0.7586], ["N", 0.9377, 0.4249, 0.5685], ["Sr", 0.9064, 0.4246, 0.6726], ["O", 0.8331, 0.0606, 0.8941], ["Sr", 0.637, 0.0731, 0.6504], ["Sr", 0.4943, 0.744, 0.8303], ["Mg", 0.3738, 0.2419, 0.7467], ["Mg", 0.9509, 0.2887, 0.7904], ["N", 0.5867, 0.6972, 0.8702], ["Sr", 0.2033, 0.1389, 0.6801], ["O", 0.7524, 0.7244, 0.6681], ["Sr", 0.5736, 0.5941, 0.5758], ["Sr", 0.857, 0.4721, 0.8214], ["O", 0.6541, 0.4987, 0.9053], ["O", 0.4116, 0.0077, 0.6166], ["O", 0.6474, 0.4623, 0.7848], ["Sr", 0.9308, 0.2589, 0.6134], ["O", 0.163, 0.1207, 0.9053], ["Sr", 0.1665, 0.5655, 0.9316], ["Mg", 0.2358, 0.0062, 0.8163], ["O", 0.8193, 0.6588, 0.5667], ["N", 0.9996, 0.0123, 0.5706], ["Mg", 0.7873, 0.8919, 0.9441], ["O", 0.5823, 0.4466, 0.6079], ["O", 0.3028, 0.8298, 0.7347], ["N", 0.3474, 0.1959, 0.5732], ["O", 0.5935, 0.7033, 0.7209], ["N", 0.0635, 0.2382, 0.8181], ["Mg", 0.1632, 0.202, 0.577], ["Sr", 0.5697, 0.9253, 0.8951], ["Mg", 0.3182, 0.9991, 0.5819], ["O", 0.3315, 0.4641, 0.922], ["Sr", 0.522, 0.087, 0.823], ["O", 0.3881, 0.4972, 0.8166], ["Sr", 0.1105, 0.2788, 0.7306], ["Sr", 0.1154, 0.8107, 0.7598], ["Sr", 0.5981, 0.2198, 0.5933], ["N", 0.795, 0.1021, 0.9577], ["Sr", 0.7295, 0.151, 0.7275], ["Mg", 0.8947, 0.1773, 0.924], ["O", 0.3691, 0.2865, 0.7115], ["N", 0.3906, 0.221, 0.8286], ["Sr", 0.2186, 0.4125, 0.6466], ["Sr", 0.5701, 0.4765, 0.8589], ["Sr", 0.4269, 0.7086, 0.7472], ["N", 0.0956, 0.557, 0.6359], ["Mg", 0.3958, 0.5837, 0.8897], ["N", 0.9243, 0.1425, 0.763], ["Mg", 0.6425, 0.7835, 0.6871], ["Mg", 0.4594, 0.5912, 0.9463], ["Sr", 0.1309, 0.9555, 0.9383], ["O", 0.4708, 0.9186, 0.8536], ["O", 0.7519, 0.316, 0.6348], ["Sr", 0.6567, 0.5283, 0.7306], ["Sr", 0.6034, 0.4301, 0.6543], ["O", 0.3739, 0.6522, 0.5669], ["O", 0.0976, 0.5052, 0.7906], ["O", 0.661, 0.8317, 0.5654], ["O", 0.467, 0.1004, 0.6771], ["O", 0.1628, 0.8276, 0.568], ["Mg", 0.8155, 0.9816, 0.581], ["N", 0.8402, 0.8283, 0.9775], ["O", 0.9403, 0.2855, 0.7029], ["Sr", 0.8431, 0.5335, 0.603], ["O", 0.3453, 0.6577, 0.9653], ["N", 0.5874, 0.776, 0.93], ["O", 0.0291, 0.351, 0.9081], ["Mg", 0.3772, 0.31, 0.6075], ["O", 0.4905, 0.015, 0.5659], ["O", 0.8784, 0.7353, 0.7448], ["N", 0.5421, 0.1427, 0.9105], ["O", 0.3575, 0.2505, 0.6431], ["O", 0.7061, 0.9841, 0.6893], ["O", 0.097, 0.6529, 0.8396], ["Mg", 0.6452, 0.2937, 0.7746], ["Mg", 0.0096, 0.7889, 0.8493], ["Mg", 0.2577, 0.3056, 0.8372], ["O", 0.6985, 0.4064, 0.6961], ["Mg", 0.3423, 0.0601, 0.6458], ["Mg", 0.9636, 0.9818, 0.8927], ["N", 0.8102, 0.3035, 0.5634]]}, "definitions": "The barrier for holes is the channel's valence edge less the insulator's, and that for electrons is the insulator's conduction edge less the channel's. By our own rule, the glass's valence edge passes over one filled level for every 20 anions, which in oxides usually puts it 0.2 to 0.7 eV under the highest, and with nitrogen can put it further. Its conduction edge passes over up to as many empty levels that are spread over fewer than ten atoms.", "notes_on_the_results": {"known_limit": "Against 12 measured cases on GaN and SiC, ten of this method's conduction edges were within about 0.8 eV, as often high as low. MgO's was about 3 eV too low, and that of an oxide of Al and Ti 1.5 eV too high. So a change in the barrier for electrons between insulators was no better than predicting none. ", "why_null": "On GaN, this method put the conduction edge about 3 eV too low for MgO, and 1.5 eV too high for an oxide of Al and Ti, so it gives no barrier for electrons for insulators like those. Most of this design's stacks have no gap, so charge can cross their interfaces and pin the line-up. The mean barriers are left null, as are those of each stack with no gap."}, "run_times": ["r²SCAN and HSE06 on the channel's crystal (4 atoms): 11 s on 16 vCPUs (Intel Xeon).", "melt, quench and vibrations of the glass with PET-MAD, 6 runs (116 atoms): 2,055 to 2,595 s each on 4 vCPUs (AMD EPYC).", "r²SCAN relaxation of the glass in the DFT code, 6 runs (116 atoms): 196 to 505 s each on 16 vCPUs (AMD EPYC, Intel Xeon).", "levels of the glass in the DFT code, once with HSE06 and twice with dielectric-dependent PBE0, 5 runs (116 atoms): 352 to 1,604 s each on 16 vCPUs (AMD EPYC, Intel Xeon).", "melt and quench of the insulator on the channel with PET-MAD, 10 runs (303 atoms): 872 to 2,038 s each on 16 vCPUs (AMD EPYC, Intel Xeon).", "r²SCAN relaxation of the stack in the DFT code, 10 runs (393 atoms): 488 to 1,512 s each on 16 vCPUs (AMD EPYC, Intel Xeon)."]}